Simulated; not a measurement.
{"formula": "Bi2InS4", "space_group": "Pbam", "property": "band gap", "method": {"name": "HSE06, without phonons or spin–orbit coupling, but for the values that name the coupling", "program": "dft", "known_error": "In our tests HSE06 closed several narrow gaps, of up to 0.3 eV, and an optical one of 0.75 eV. A zero can also be false where the real crystal has a lower symmetry."}, "notes": ["The calculation keeps the crystal's symmetry, so it could miss a gap that needs orbitals or charges to order, or atoms to pair."], "values": {"band_gap_eV": 0.0, "band_gap_with_spin_orbit_eV": 0.0}, "structure": {"cell": {"a": 7.281, "b": 12.569, "c": 3.785}, "sites": [["Bi", "4g", 0.1099, 0.3457, 0], ["In", "2b", 0, 0, 0.5], ["S", "4g", 0.2429, 0.0411, 0], ["S", "4h", 0.1224, 0.7994, 0.5]], "relaxed_in": "r²SCAN", "starting_structure": "a calculated one from the Alexandria database"}, "ground_state": {"method": "r²SCAN", "program": "dft", "energy_above_hull_meV_per_atom": 122, "band_gap_eV": 0.0, "band_gap_with_spin_orbit_eV": 0.0, "magnetic_order": "none"}, "notes_on_the_results": {"notes": ["When HSE06 is made self-consistent with spin–orbit coupling, there is still no gap.", "The remaining notes are on the crystal's structure and ground state.", "Spin–orbit coupling takes the ground state's density of states at the Fermi level from 0.42 to 0.51 per eV per atom."]}, "run_times": {"this_property": ["HSE06 single point with band energies (14 atoms, 48 k-points, bands at 9 k-points): 4.2 min on 16 vCPUs (AMD EPYC).", "r²SCAN+SOC single point with band energies (14 atoms, 84 k-points, with a search for the band edges over many further k-points): 22 s on 16 vCPUs (AMD EPYC).", "HSE06+SOC single point with band energies (14 atoms, 48 k-points, bands at 1 k-point): 15 min on 32 vCPUs (AMD EPYC).", "Together these used 9.3 vCPU-hours."]}}